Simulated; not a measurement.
{"series": "O going under Pd(111)", "what_changes": "the coverage", "about": "These values are gathered from the members' own records, and the series may have further members that aren't given here. A pair of members is compared in the methods that have both. The methods disagree on it if two put it in opposite orders, each by more than any stated margin, and it's otherwise too close to tell if one is within that margin. Signs are counted likewise. A percentage is null where the mean size is within the margin. Agreement between methods doesn't show that they're right.", "quantities": [{"quantity": "the shallow state's energy over that on the face, in eV", "methods_and_checks": ["Plane-wave PAW DFT in VASP 6.6.1, with its usual datasets at 450 eV. rev-vdW-DF2 made the structures, from the proposals of the learned potential PET-MAD. RPBE, BEEF-vdW and r²SCAN+rVV10 are single points on those, with all lengths scaled to each one's own lattice. The face is an ideal one, in a small cell with no other defect, and energies are electronic unless they say otherwise. The shallow zone is the first 2 to 3 Å under the face, and the deep one the next as many. The values are for one atom going under, while any others stay on the face. Our check against measurements, mostly quoted ones, had only lone atoms in pure metals, with no halogen and only two on a lattice site. It added the interstitials' zero-point energies. For the deepest H's energy against the enthalpy of solution in the bulk, in 14 cases (H), rev-vdW-DF2 was off by a mean 0.11 eV (24% of their mean size), and by 21% in the changes between them, which met our mark. The first figure is 42% in RPBE, 52% in BEEF-vdW and 23% in r²SCAN+rVV10. For the face's state against the deepest, beside the enthalpy of segregation, in 15 cases (C, S, Si and H), rev-vdW-DF2 was off by a mean 0.29 eV (23% of their mean size), and by 56% in the changes between them, which missed our mark. The first figure is 25% in RPBE, 25% in BEEF-vdW and 30% in r²SCAN+rVV10. Those on a lattice site were off by 0.70 eV (50%) and 0.75 eV (79%), against measurements that we had marked beforehand as weak. For the barriers against measured ones, most of which are of diffusion in the bulk and were set beside the inner hop's, in 15 cases (C, H, N and O), rev-vdW-DF2 was off by a mean 0.24 eV (18% of their mean size), and by 34% in the changes between them, which missed our mark. The first figure is 17% in RPBE, 19% in BEEF-vdW and 19% in r²SCAN+rVV10."], "members": [{"member": "1.7 on each nm²", "rev-vdW-DF2": 2.0, "RPBE": 1.93, "BEEF-vdW": 1.72, "r²SCAN+rVV10": 2.0}, {"member": "5.0 on each nm²", "rev-vdW-DF2": 1.05, "RPBE": 0.95, "BEEF-vdW": 0.82, "r²SCAN+rVV10": 0.99}, {"member": "10.1 on each nm²", "note": "The shallow state has one of the film's atoms 1.3 Å off its site, so its energy includes that rearrangement. The shallow state isn't the lowest that was found. A structure with one of the film's atoms moved by over 1.5 Å lies 0.27 eV lower, in rev-vdW-DF2 on the structures' mesh, and such structures weren't sought for themselves. The top before the shallow state is mainly a motion of other atoms than the one that goes in, so its prefactors are rough.", "rev-vdW-DF2": 0.01, "RPBE": -0.09, "BEEF-vdW": -0.26, "r²SCAN+rVV10": -0.15}, {"member": "15.1 on each nm²", "note": "The state on the face isn't the lowest that was found. A structure with one of the film's atoms moved by over 1.5 Å lies 3.25 eV lower, in rev-vdW-DF2 on the structures' mesh, and such structures weren't sought for themselves. The shallow state has one of the film's atoms 1.4 Å off its site, so its energy includes that rearrangement. The shallow state isn't the lowest that was found. A structure with one of the film's atoms moved by over 1.5 Å lies 1.13 eV lower, in rev-vdW-DF2 on the structures' mesh, and such structures weren't sought for themselves. The deep state isn't the lowest that was found. A structure with one of the film's atoms moved by over 1.5 Å lies 1.83 eV lower, in rev-vdW-DF2 on the structures' mesh, and such structures weren't sought for themselves. The top before the shallow state is mainly a motion of other atoms than the one that goes in, so its prefactors are rough.", "rev-vdW-DF2": -0.89, "RPBE": -0.89, "BEEF-vdW": -1.03, "r²SCAN+rVV10": -1.16}], "agreement": {"margin": 0.05, "all methods": {"on_each_member's_sign": {"agree": 3, "disagree": 0, "too_close_to_tell": 1}, "on_each_pair's_order": {"agree": 6, "disagree": 0}}, "RPBE against rev-vdW-DF2": {"on_each_member's_sign": {"agree": 3, "disagree": 0, "too_close_to_tell": 1}, "on_each_pair's_order": {"agree": 6, "disagree": 0}, "mean_difference": -0.0675, "mean_absolute_difference_as_percent_of_the_mean_size": 6.8, "mean_absolute_difference_in_changes_between_members_as_percent_of_their_mean_size": 3.4}, "BEEF-vdW against rev-vdW-DF2": {"on_each_member's_sign": {"agree": 3, "disagree": 0, "too_close_to_tell": 1}, "on_each_pair's_order": {"agree": 6, "disagree": 0}, "mean_difference": -0.23, "mean_absolute_difference_as_percent_of_the_mean_size": 23.3, "mean_absolute_difference_in_changes_between_members_as_percent_of_their_mean_size": 4.7}, "r²SCAN+rVV10 against rev-vdW-DF2": {"on_each_member's_sign": {"agree": 3, "disagree": 0, "too_close_to_tell": 1}, "on_each_pair's_order": {"agree": 6, "disagree": 0}, "mean_difference": -0.122, "mean_absolute_difference_as_percent_of_the_mean_size": 12.4, "mean_absolute_difference_in_changes_between_members_as_percent_of_their_mean_size": 9.4}}}, {"quantity": "the deep state's energy over that on the face, in eV", "methods_and_checks": ["Plane-wave PAW DFT in VASP 6.6.1, with its usual datasets at 450 eV. rev-vdW-DF2 made the structures, from the proposals of the learned potential PET-MAD. RPBE, BEEF-vdW and r²SCAN+rVV10 are single points on those, with all lengths scaled to each one's own lattice. The face is an ideal one, in a small cell with no other defect, and energies are electronic unless they say otherwise. The shallow zone is the first 2 to 3 Å under the face, and the deep one the next as many. The values are for one atom going under, while any others stay on the face. Our check against measurements, mostly quoted ones, had only lone atoms in pure metals, with no halogen and only two on a lattice site. It added the interstitials' zero-point energies. For the deepest H's energy against the enthalpy of solution in the bulk, in 14 cases (H), rev-vdW-DF2 was off by a mean 0.11 eV (24% of their mean size), and by 21% in the changes between them, which met our mark. The first figure is 42% in RPBE, 52% in BEEF-vdW and 23% in r²SCAN+rVV10. For the face's state against the deepest, beside the enthalpy of segregation, in 15 cases (C, S, Si and H), rev-vdW-DF2 was off by a mean 0.29 eV (23% of their mean size), and by 56% in the changes between them, which missed our mark. The first figure is 25% in RPBE, 25% in BEEF-vdW and 30% in r²SCAN+rVV10. Those on a lattice site were off by 0.70 eV (50%) and 0.75 eV (79%), against measurements that we had marked beforehand as weak. For the barriers against measured ones, most of which are of diffusion in the bulk and were set beside the inner hop's, in 15 cases (C, H, N and O), rev-vdW-DF2 was off by a mean 0.24 eV (18% of their mean size), and by 34% in the changes between them, which missed our mark. The first figure is 17% in RPBE, 19% in BEEF-vdW and 19% in r²SCAN+rVV10."], "members": [{"member": "1.7 on each nm²", "rev-vdW-DF2": 2.08, "RPBE": 1.98, "BEEF-vdW": 1.81, "r²SCAN+rVV10": 2.06}, {"member": "5.0 on each nm²", "rev-vdW-DF2": 1.79, "RPBE": 1.67, "BEEF-vdW": 1.52, "r²SCAN+rVV10": 1.74}, {"member": "10.1 on each nm²", "note": "The shallow state has one of the film's atoms 1.3 Å off its site, so its energy includes that rearrangement. The shallow state isn't the lowest that was found. A structure with one of the film's atoms moved by over 1.5 Å lies 0.27 eV lower, in rev-vdW-DF2 on the structures' mesh, and such structures weren't sought for themselves. The top before the shallow state is mainly a motion of other atoms than the one that goes in, so its prefactors are rough.", "rev-vdW-DF2": 0.77, "RPBE": 0.63, "BEEF-vdW": 0.52, "r²SCAN+rVV10": 0.64}, {"member": "15.1 on each nm²", "note": "The state on the face isn't the lowest that was found. A structure with one of the film's atoms moved by over 1.5 Å lies 3.25 eV lower, in rev-vdW-DF2 on the structures' mesh, and such structures weren't sought for themselves. The shallow state has one of the film's atoms 1.4 Å off its site, so its energy includes that rearrangement. The shallow state isn't the lowest that was found. A structure with one of the film's atoms moved by over 1.5 Å lies 1.13 eV lower, in rev-vdW-DF2 on the structures' mesh, and such structures weren't sought for themselves. The deep state isn't the lowest that was found. A structure with one of the film's atoms moved by over 1.5 Å lies 1.83 eV lower, in rev-vdW-DF2 on the structures' mesh, and such structures weren't sought for themselves. The top before the shallow state is mainly a motion of other atoms than the one that goes in, so its prefactors are rough.", "rev-vdW-DF2": -0.41, "RPBE": -0.57, "BEEF-vdW": -0.61, "r²SCAN+rVV10": -0.67}], "agreement": {"margin": 0.05, "all methods": {"on_each_member's_sign": {"agree": 4, "disagree": 0}, "on_each_pair's_order": {"agree": 6, "disagree": 0}}, "RPBE against rev-vdW-DF2": {"on_each_member's_sign": {"agree": 4, "disagree": 0}, "on_each_pair's_order": {"agree": 6, "disagree": 0}, "mean_difference": -0.13, "mean_absolute_difference_as_percent_of_the_mean_size": 10.3, "mean_absolute_difference_in_changes_between_members_as_percent_of_their_mean_size": 2.4}, "BEEF-vdW against rev-vdW-DF2": {"on_each_member's_sign": {"agree": 4, "disagree": 0}, "on_each_pair's_order": {"agree": 6, "disagree": 0}, "mean_difference": -0.247, "mean_absolute_difference_as_percent_of_the_mean_size": 19.6, "mean_absolute_difference_in_changes_between_members_as_percent_of_their_mean_size": 2.7}, "r²SCAN+rVV10 against rev-vdW-DF2": {"on_each_member's_sign": {"agree": 4, "disagree": 0}, "on_each_pair's_order": {"agree": 6, "disagree": 0}, "mean_difference": -0.115, "mean_absolute_difference_as_percent_of_the_mean_size": 9.1, "mean_absolute_difference_in_changes_between_members_as_percent_of_their_mean_size": 9.4}}}, {"quantity": "the barrier from the face to the shallow state, in eV", "methods_and_checks": ["Plane-wave PAW DFT in VASP 6.6.1, with its usual datasets at 450 eV. rev-vdW-DF2 made the structures, from the proposals of the learned potential PET-MAD. RPBE, BEEF-vdW and r²SCAN+rVV10 are single points on those, with all lengths scaled to each one's own lattice. The face is an ideal one, in a small cell with no other defect, and energies are electronic unless they say otherwise. The shallow zone is the first 2 to 3 Å under the face, and the deep one the next as many. The values are for one atom going under, while any others stay on the face. Our check against measurements, mostly quoted ones, had only lone atoms in pure metals, with no halogen and only two on a lattice site. It added the interstitials' zero-point energies. For the deepest H's energy against the enthalpy of solution in the bulk, in 14 cases (H), rev-vdW-DF2 was off by a mean 0.11 eV (24% of their mean size), and by 21% in the changes between them, which met our mark. The first figure is 42% in RPBE, 52% in BEEF-vdW and 23% in r²SCAN+rVV10. For the face's state against the deepest, beside the enthalpy of segregation, in 15 cases (C, S, Si and H), rev-vdW-DF2 was off by a mean 0.29 eV (23% of their mean size), and by 56% in the changes between them, which missed our mark. The first figure is 25% in RPBE, 25% in BEEF-vdW and 30% in r²SCAN+rVV10. Those on a lattice site were off by 0.70 eV (50%) and 0.75 eV (79%), against measurements that we had marked beforehand as weak. For the barriers against measured ones, most of which are of diffusion in the bulk and were set beside the inner hop's, in 15 cases (C, H, N and O), rev-vdW-DF2 was off by a mean 0.24 eV (18% of their mean size), and by 34% in the changes between them, which missed our mark. The first figure is 17% in RPBE, 19% in BEEF-vdW and 19% in r²SCAN+rVV10."], "members": [{"member": "1.7 on each nm²", "rev-vdW-DF2": 2.29, "RPBE": 2.23, "BEEF-vdW": 1.98, "r²SCAN+rVV10": 2.33}, {"member": "5.0 on each nm²", "rev-vdW-DF2": 1.2, "RPBE": 1.03, "BEEF-vdW": 0.93, "r²SCAN+rVV10": 1.19}, {"member": "10.1 on each nm²", "note": "The shallow state has one of the film's atoms 1.3 Å off its site, so its energy includes that rearrangement. The shallow state isn't the lowest that was found. A structure with one of the film's atoms moved by over 1.5 Å lies 0.27 eV lower, in rev-vdW-DF2 on the structures' mesh, and such structures weren't sought for themselves. The top before the shallow state is mainly a motion of other atoms than the one that goes in, so its prefactors are rough.", "rev-vdW-DF2": 0.77, "RPBE": 0.55, "BEEF-vdW": 0.55, "r²SCAN+rVV10": 0.79}], "agreement": {"margin": 0.05, "all methods": {"on_each_member's_sign": {"agree": 3, "disagree": 0}, "on_each_pair's_order": {"agree": 3, "disagree": 0}}, "RPBE against rev-vdW-DF2": {"on_each_member's_sign": {"agree": 3, "disagree": 0}, "on_each_pair's_order": {"agree": 3, "disagree": 0}, "mean_difference": -0.15, "mean_absolute_difference_as_percent_of_the_mean_size": 10.6, "mean_absolute_difference_in_changes_between_members_as_percent_of_their_mean_size": 10.5}, "BEEF-vdW against rev-vdW-DF2": {"on_each_member's_sign": {"agree": 3, "disagree": 0}, "on_each_pair's_order": {"agree": 3, "disagree": 0}, "mean_difference": -0.267, "mean_absolute_difference_as_percent_of_the_mean_size": 18.8, "mean_absolute_difference_in_changes_between_members_as_percent_of_their_mean_size": 5.9}, "r²SCAN+rVV10 against rev-vdW-DF2": {"on_each_member's_sign": {"agree": 3, "disagree": 0}, "on_each_pair's_order": {"agree": 3, "disagree": 0}, "mean_difference": 0.0167, "mean_absolute_difference_as_percent_of_the_mean_size": 1.6, "mean_absolute_difference_in_changes_between_members_as_percent_of_their_mean_size": 3.3}}}]}